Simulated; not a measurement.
{"formula": "SrPtIn6", "space_group": "P4/mmm", "property": "electron–phonon coupling and superconductivity", "method": {"name": "Harmonic phonons and their coupling to the electrons by linear response in r²SCAN, without spin–orbit coupling, and then the isotropic Eliashberg equations, with an assumed μ* of 0.13, the conventional value (arXiv:cond-mat/9604124), which we take at the phonons' root mean square energy", "program": "dft", "known_error": "In our tests on 39 superconductors it gave 0.3 to 5.5 times the measured transition temperature, and typically 1.3 times, on 20 its λ was typically 1.5 times the value inferred from experiment, and a few metals that hardly superconduct, or don't, got transitions of up to 12 K."}, "notes": ["The mesh of phonons stands for a supercell 13 Å wide. The electrons' smearing of 0.4 eV, with which the phonons were calculated, can hide a weak charge-density wave. For the sums over the Fermi surface, the phonons and their coupling were interpolated onto a much denser mesh.", "Spin–orbit coupling is left out, which may matter with Pt.", "A transition temperature of zero means that none was found down to 0.1 K.", "Our own script gets the gap at 0 K, which is Δ and not 2Δ, from the isotropic transition by Mitrović's fit, the coherence length from that gap, and the penetration depth from λ and the plasma energy, as means over directions for a crystal without defects."], "caution": "Some of these results are doubtful; see the notes after them.", "values": {"electron_phonon_coupling_lambda": 0.39, "lambda_by_the_element_that_moves": {"Sr": 0.05, "Pt": 0.05, "In": 0.28}, "three_lowest_branches_share_of_lambda_percent": 25, "most_strongly_coupled_share_of_the_zone_that_gives_half_of_lambda_percent": 36, "superconducting_temperature_K": 0.11, "superconducting_temperature_at_other_mu_star_K": {"0.10": 0.29, "0.16": 0}, "superconducting_temperature_anisotropic_K": 0.12, "superconducting_temperature_by_mcmillans_formula_K": 0.14, "superconducting_temperature_by_allen_and_dynes_formula_K": 0.14, "superconducting_gap_meV": 0.017, "london_penetration_depth_nm": 46, "coherence_length_nm": 8100, "sommerfeld_coefficient_with_phonon_enhancement_mJ_per_K2_per_mol_of_formula_units": 7.7, "states_of_both_spins_at_fermi_level_per_eV_per_atom": 0.3, "plasma_energy_eV": 5.1, "root_mean_square_fermi_speed_1e6_m_per_s": 0.93, "coupling_weighted_logarithmic_mean_phonon_energy_meV": 8.4, "coupling_weighted_root_mean_square_phonon_energy_meV": 11, "lambda_times_mean_square_phonon_energy_meV2": 48, "phonon_energy_below_which_half_of_lambda_lies_meV": 9.3, "highest_phonon_energy_meV": 24}, "structure": {"cell": {"a": 4.709, "c": 9.338}, "sites": [["Sr", "1a", 0, 0, 0], ["Pt", "1b", 0, 0, 0.5], ["In", "2h", 0.5, 0.5, 0.1478], ["In", "4i", 0, 0.5, 0.3371]], "relaxed_in": "r²SCAN", "starting_structure": "a calculated one from the Open Quantum Materials Database"}, "ground_state": {"method": "r²SCAN", "program": "dft", "energy_above_hull_meV_per_atom": 5, "magnetic_order": "none"}, "notes_on_the_results": {"notes": ["The anisotropic transition temperature is from equations that let the gap vary over the Fermi surface, and follow the density of states away from the Fermi level. At a quarter of that temperature, the middle 90% of the states at the Fermi level have gaps of 0.015 to 0.021 meV, a spread of 36% of their mean. With a transition under 1 K, that spread is unsure, and isn't among the values.", "With an eighth of the points on the mesh for the Fermi surface, λ comes out 2% lower, and the transition 0.1 K lower. The full mesh's density of states is within 3% of the converged one. The phonons' own mesh wasn't refined. At q = (0, 0, 0.5), q = (0.5, 0, 0.5) and q = (0.5, 0.5, 0.5) in the reciprocal axes of the cell that is given, where a distortion would double the primitive cell, the phonons are merely interpolated, so an instability there could be missed."]}, "run_times": {"this_property": ["r²SCAN single point, 2 runs (8 atoms): 9 s (75 k-points) and 24 s (432 k-points) on 4 vCPUs (Intel Xeon).", "r²SCAN relaxation (8 atoms, 192 k-points, 2 steps): 25 s on 4 vCPUs (Intel Xeon).", "r²SCAN DFPT electron–phonon coupling with its ground state, Boltzmann resistivity and Eliashberg equations (8 atoms, 216 k-points, 8-point q-mesh, 1,728-point fine k- and q-mesh): 26 min on 60 vCPUs (Intel Xeon).", "Together these used 26 vCPU-hours."]}}